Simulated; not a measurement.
{"formula": "CsGdTeSe", "space_group": "P6_3mc", "property": "orbital make-up of the electronic states", "method": {"name": "r²SCAN+rVV10, with Löwdin's projections of the states", "program": "our DFT code", "known_error": "In our tests on 61 crystals, our DFT code and VASP agreed within 0.05 eV on a centre and 1 point on a share nine times in ten, but another choice of orbitals often changes a share by 10 to 60% of itself, and typically moves a centre by 0.1 eV, or by 0.3 for an early metal's d and 0.7 for a metal's p."}, "notes": ["Our DFT code projects the states on free atoms' orbitals, made orthogonal by Löwdin's method, and our own script averages over energy, so counts and shares are approximate.", "A shell's centre is the mean energy of the middle 80% of its filled states, over all its element's atoms, and its marks are the means around their 10% and 90% points. Its count includes its share of the bonds, so a formally empty shell has one too.", "r²SCAN puts Gd's filled 4f states about 3 eV too high, and its empty ones too low.", "Energies are from the valence-band top, and states are counted down to −12 eV, or −17 for Cs 5p, Gd 5d, Te 5s, Te 5p and Se 4p. A shell may have gaps between its marks, so its centre is a mean and needn't be a level. Weight in a distant band can pull a mark far out, and the centre too.", "The shares of the highest filled and the lowest empty state are means over any states that are degenerate with them. Those within 0.3 eV can differ, since a flatter band nearby can outweigh that state.", "The rest of the states lies in shells that aren't named, such as most elements' outer s, or in no orbital, as between the atoms. Most metals' empty p shells aren't projected on, so their neighbours' counts and shares take in part of that weight.", "The empty d shell of Cs isn't projected on, so the other atoms' shares take in part of that weight.", "The d shell of Gd is wide enough to take in part of the neighbours' states, so its weight in the filled states can be too high.", "These states are calculated without spin–orbit coupling, which would split Cs 5p, Gd 4f, Se 4p and Te 5p.", "The remaining notes are on the crystal's structure and ground state.", "The gap in r²SCAN+rVV10 is typically 20 to 30% too narrow, by our tests.", "With spin–orbit coupling a gap in r²SCAN+rVV10 is usually too narrow, so it needn't be nearer the real one than the gap without.", "r²SCAN+rVV10 can choose the wrong magnetic order, or give one to a crystal that really has none."], "values": {"filled_shells": {"Cs 5p": {"electrons_per_atom": 6.0, "centre_eV": -8.63, "lower_mark_eV": -9.1, "upper_mark_eV": -8.4}, "Gd 5d": {"electrons_per_atom": 1.8, "centre_eV": null, "lower_mark_eV": null, "upper_mark_eV": -0.9}, "Gd 4f": {"electrons_per_atom": 7.1, "centre_eV": -4.85, "lower_mark_eV": -4.9, "upper_mark_eV": -4.8}, "Te 5s": {"electrons_per_atom": 1.7, "centre_eV": -9.93, "lower_mark_eV": -10.2, "upper_mark_eV": -8.6}, "Te 5p": {"electrons_per_atom": 4.8, "centre_eV": -1.32, "lower_mark_eV": -2.6, "upper_mark_eV": -0.5}, "Se 4p": {"electrons_per_atom": 4.9, "centre_eV": -1.98, "lower_mark_eV": -2.9, "upper_mark_eV": -0.9}}, "shares_within_0.3_eV_of_the_valence_band_top_percent": {"Te 5p": 68, "Se 4p": 18, "Gd 5d": 8, "Gd 4f": 4, "the rest": 2}, "shares_within_0.3_eV_of_the_conduction_band_bottom_percent": {"Gd 5d": 58, "Gd 4f": 16, "Se 4p": 3, "Te 5p": 2, "the rest": 20}, "shares_of_the_highest_filled_state_percent": {"Te 5p": 68, "Se 4p": 22, "Gd 4f": 5, "Gd 5d": 4, "the rest": 2}, "shares_of_the_lowest_empty_state_percent": {"Gd 5d": 69, "Se 4p": 3, "Te 5p": 1, "Gd 4f": 1, "the rest": 26}}, "structure": {"cell": {"a": 4.385, "c": 17.203}, "sites": [["Cs", "2b", "1/3", "2/3", 0], ["Gd", "2a", 0, 0, 0.2359], ["Te", "2b", "1/3", "2/3", 0.3404], ["Se", "2b", "1/3", "2/3", 0.6496]], "relaxed_in": "r²SCAN+rVV10", "starting_structure": "a calculated one from the Open Quantum Materials Database"}, "ground_state": {"method": "r²SCAN+rVV10", "program": "our DFT code", "energy_above_hull_meV_per_atom": 13, "magnetic_order": "antiferromagnetic"}, "notes_on_the_results": {"notes": ["Part of Gd 5d lies far down, among the s bands, which pull its lower mark down to −9.8 eV, and can pull its centre too, which comes out at −2.56 eV, so neither is given as a value.", "The highest energy at which Cs 5p holds most of the states is −8.27 eV, and the next band begins 3.35 eV above that."]}, "run_times": {"this_property": ["Our DFT code, r²SCAN+rVV10 single point with density of states (16 atoms, 72 k-points, 416-point k-mesh for the density of states, spin-polarised): 4.6 min on 16 vCPUs (Intel Xeon)."]}}